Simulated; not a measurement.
{"formula": "Sc2O3", "space_group": "Ia-3", "property": "point defect", "of": {"defect": "F on O's site"}, "method": {"name": "DD-RSH-CAM supercell at one k-point, with the atoms relaxed from where r²SCAN left them after a search in PBEsol, and corrected for its size, with r²SCAN's changes of energy in a larger supercell of 160 atoms", "program": "VASP 6.6.1, with our DFT code for the band gap and the permittivities, and pydefect 0.10.1 for the correction", "known_error": "Seventeen donors' levels were 0.19 eV from measured ones on average, but the six deeper than 0.1 eV were 0.4 off and the worst 1.7; those tests had no larger supercell and no relaxation in the hybrid."}, "notes": ["Only the nearest neighbours are listed, so longer bonds may be left out.", "The remaining notes are on the crystal's structure and ground state.", "The gap in r²SCAN is typically 20 to 30% too narrow, by our tests."], "caution": "Some of these results are doubtful; see the notes after them.", "structure": {"cell": {"a": 9.836}, "sites": [["Sc", "8a", 0, 0, 0], ["Sc", "24d", 0.2859, 0, 0.25], ["O", "48e", 0.0955, 0.1415, 0.6312]], "relaxed_in": "r²SCAN", "starting_structure": "a measured one from the Crystallography Open Database"}, "values": {"host_band_gap_eV": 7.29, "stable_charges": [1, 0, -1], "transition_levels": [{"charges": "+1/0", "above_valence_band_eV": 6.39, "below_conduction_band_eV": 0.89}, {"charges": "0/-1", "above_valence_band_eV": 6.55, "below_conduction_band_eV": 0.74}], "capture_of_a_carrier": {"charge_before": 0, "captures": "hole", "zero_phonon_line_eV": 6.39, "relaxation_energy_eV": 1.31, "mean_phonon_energy_meV": 63, "huang_rhys_factor": 20.8, "classical_barrier_to_nonradiative_capture_eV": 4.94, "emission_peak_if_radiative_eV": 5.08, "emission_width_at_300_K_eV": 0.74}}, "ground_state": {"method": "r²SCAN", "program": "our DFT code", "energy_above_hull_meV_per_atom": 0, "magnetic_order": "none"}, "notes_on_the_results": {"notes": ["Charges from +1 to −1 were calculated, in a supercell of 80 atoms whose images lie 9.8 Å apart. There, at one mean-value k-point, away from Γ, VASP relaxed 13 defect structures with PBEsol, and then, with r²SCAN, the best at each charge that the defect held. A relaxation stops, often at its first step in the second functional, once it is predicted to gain under 4 meV more in the first or 8 meV in the second, and that gain is counted. One that runs out of steps may have up to 50 meV left. The size correction (after Kumagai and Oba) uses a static permittivity of 15.6.", "VASP then relaxed the perfect cell and three of the defect's structures in DD-RSH-CAM, on the same lattice. The perfect cell's atoms moved by up to 0.02 Å, which gained 0.05 eV, and the defect's structures were given the same moves beforehand. The valence-band top is the perfect cell's highest level, moved by r²SCAN's step from its k-point to the true top. The gap of 7.29 eV is DD-RSH-CAM's by our DFT code on r²SCAN's structure, plus the 0.05 eV by which relaxing widened it at the cell's k-point. DD-RSH-CAM's share of exact exchange falls from 100% at short range to 24% at long range, which is the inverse of the crystal's electronic permittivity, and is half way between at 0.3 Å.", "With r²SCAN, VASP also relaxed the states that are stable or nearly so in a larger supercell, of 160 atoms whose images lie 13.9 Å apart, and corrected them likewise. That changed their energies by +0.01 eV at +1, −0.03 eV at 0 and +0.01 eV at −1. DD-RSH-CAM wasn't run in that cell, and its energies at those charges are given the same changes.", "As the Fermi level rises through the gap, the defect's charge goes from +1 to 0, then −1. (+1/0) lies 6.39 eV above the valence-band top and 0.89 eV below the conduction-band bottom. (0/−1) lies 6.55 eV above the valence-band top and 0.74 eV below the conduction-band bottom.", "Counting from the valence-band top, the study from r²SCAN's energies, in HSE06's gap of 5.7 eV, has (+1/0) at 5.23 eV; (0/−1) unsettled at 5.36 eV. That puts (+1/0) 0.47 eV below HSE06's conduction-band bottom. That study's energy at a charge of 0 isn't plain r²SCAN's, whose self-interaction tends to spread a carrier. The trapped electron's energy is taken from its orbital, as calculated in the same structure without that carrier. Not all of that study's levels are settled.", "At a charge of +1, it has 4 Sc at 2.18 to 2.30 Å, where O had 4 Sc at 2.08 to 2.15 Å. At a charge of 0, with one unpaired electron and 65% of the atoms' spin on three Sc, it has 4 Sc at 2.19 to 2.32 Å and 1 O at 2.66 Å, where O had 4 Sc at 2.08 to 2.15 Å and 1 O at 2.71 Å. At a charge of −1, it has 4 Sc at 2.13 to 2.27 Å and 1 O at 2.56 Å, where O had 4 Sc at 2.08 to 2.15 Å and 1 O at 2.71 Å.", "The defect's own relaxation in DD-RSH-CAM gained 0.01 eV at +1, 0.06 eV at 0 and 0.04 eV at −1. With self-interaction taken out, the study in r²SCAN traps an electron 0.47 eV from the conduction-band bottom, at a charge of 0. Methods can differ by half an eV or more on such a carrier, even on one structure.", "At a charge of 0 the defect can capture a hole from the valence-band top, which frees 6.39 eV. The atoms then move, by 2.1 amu^½ Å in mass-weighted distance, and give 1.31 eV to phonons, so the emission peaks at 5.08 eV. Of that relaxation, 0.29 eV is the correction for the cell's size, mostly for the ions' polarisation beyond it. The motion and its forces are only those within the cell. By the forces that set off that motion, the phonons' mean energy is 63 meV, and so the Huang–Rhys factor is 21. That makes the band 0.68 eV wide at half its height in the cold, and 0.74 eV at 300 K. The two states' parabolas cross 4.9 eV up, which is the classical barrier to capture without light. Any error in DD-RSH-CAM's gap passes into these energies. Stiff modes rule the phonons' mean energy, so the Huang–Rhys factor is a lower bound. This hybrid's light wasn't checked against measurement.", "At a charge of −1 the extra electrons spread widely from each of the search's usual starting structures that settled in PBEsol, whose conduction band lies too low. So four distorted starting structures were relaxed again at a k-point where that band lies 0.47 eV higher. The lowest structure that kept those electrons localised was relaxed in r²SCAN at the usual k-point, and kept them there too.", "The charge 0 is stable by only 0.08 eV, which is within this method's error, so it may not be stable at all. In our tests on nine oxides of Zn, Cd or main-group metals, DD-RSH-CAM's gap was always wider than the measured one, by 0.7 eV on average. So this gap may be too wide, and levels may lie nearer one edge or both than is given.", "The remaining notes are on the crystal's structure and ground state.", "Only estimates put some other structures of this formula higher, so one may still be lower. They rest partly on a stored DFT result in ABINIT's r²SCAN, shifted by a fit to the scale of our DFT code's r²SCAN, and partly on a structure that a learned potential relaxed, and DFT didn't."]}, "run_times": {"this_property": ["Our DFT code, r²SCAN DFPT permittivity and Born charges with their ground state (40 atoms, 3×3×3 k-mesh, further k-points of its own for the field's response): 35 s on 16 vCPUs (AMD EPYC).", "Our DFT code, RPA@r²SCAN dielectric matrix at one q-point with its ground state (40 atoms, 1 k-point, 1,985 empty bands, 150 eV screening cutoff): 77 s on 16 vCPUs (Intel Xeon).", "Our DFT code, DD-RSH-CAM single point (40 atoms, 3×3×3 k-mesh): 1.9 min on 16 vCPUs (AMD EPYC).", "Our DFT code, DD-RSH-CAM's screened stand-in single point with band energies (40 atoms, 3×3×3 k-mesh, bands at 3 k-points): 4.7 min on 16 vCPUs (Intel Xeon).", "Our DFT code, r²SCAN single point (40 atoms, 3×3×3 k-mesh): 9 s on 4 vCPUs (AMD EPYC).", "Our DFT code, HSE06 single point with band energies (40 atoms, 3×3×3 k-mesh, bands at 3 k-points): 2.1 min on 16 vCPUs (AMD EPYC).", "Our DFT code, r²SCAN single point with band energies (40 atoms, 4×4×4 k-mesh, bands at 4 k-points): 6 s on 16 vCPUs (AMD EPYC).", "Our DFT code, r²SCAN DFPT Γ-point phonons, permittivity and Born charges with their ground state (40 atoms, 3×3×3 k-mesh, further k-points of its own for the field's response): 77 s on 16 vCPUs (AMD EPYC).", "pydefect, finite-size charge corrections, 26 runs: 2 to 5 s each on 4 vCPUs, summing to 66 s.", "Its runs, timed or not, include those on the perfect crystal, and the semilocal search for the defect's structures."]}}